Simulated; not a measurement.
{"formula": "CaLa2Ta2N6", "space_group": "I4/mmm", "property": "lattice thermal conductivity", "of": {"temperature_K": 300}, "method": {"name": "harmonic phonons by finite displacements in r²SCAN", "program": "Our DFT code for the forces and phonopy 4.13 for the interpolation, with our own scripts for the force constants and sums", "known_error": "In our tests of r²SCAN, 11 of 136 crystals with a measured structure had an imaginary mode, and in 7 crystals whose lowest mode was at 20i to 73i cm⁻¹, VASP's lay within 9 cm⁻¹ of it."}, "notes": ["Wavevectors q are in the reciprocal axes of the conventional cell.", "The values leave out spin–orbit coupling."], "caution": "The crystal's structure or ground state is in some doubt; see the notes after the results.", "values": {"conductivity_W_per_m_K": null}, "structure": {"cell": {"a": 4.051, "c": 19.847}, "sites": [["Ca", "2a", 0, 0, 0], ["La", "4e", 0, 0, 0.1781], ["Ta", "4e", 0, 0, 0.4007], ["N", "4e", 0, 0, 0.3041], ["N", "8g", 0, 0.5, 0.0839]], "relaxed_in": "r²SCAN", "starting_structure": "a calculated one, made by putting other elements into a structure from the Materials Project or the Crystallography Open Database and relaxing it with the learned potential PET-OMat"}, "ground_state": {"method": "r²SCAN", "program": "our DFT code", "energy_above_hull_meV_per_atom": 14, "magnetic_order": "none"}, "notes_on_the_results": {"notes": ["No conductivity was calculated, since the Boltzmann equation needs every phonon to be real.", "There are imaginary modes at 1 of the 4 wavevectors that were calculated. The lowest calculated mode is 32i cm⁻¹ at q = (1/2, 1/2, 0). It has 85% of its kinetic energy on N and 12% on Ta. N moves furthest. So the crystal would distort at 0 K, unless zero-point motion prevents it. Heat can make such a structure stable, which harmonic phonons can't show.", "The remaining notes are on the crystal's structure and ground state.", "In r²SCAN, a gap as narrow as this crystal's is often half the real one, or less."]}, "run_times": {"this_property": ["Our DFT code, r²SCAN single point (11 atoms, 512 k-points): 21 s on 4 vCPUs (AMD EPYC).", "Our DFT code, r²SCAN single point, 33 runs: from 21 s (11 atoms, 512 k-points) to 56 s (22 atoms, 256 k-points) on 16 vCPUs (AMD EPYC), summing to 21 min.", "Our DFT code, r²SCAN DFPT permittivity and Born charges with their ground state (11 atoms, 243 k-points, further k-points of its own for the field's response): 31 s on 16 vCPUs (AMD EPYC).", "phonopy, phonon spectrum and thermal properties from given force constants (11 atoms): 3 s on 4 vCPUs (AMD EPYC).", "phonopy, phonon density of states from given force constants (11 atoms): 2 s on 4 vCPUs (AMD EPYC).", "Together these used 5.9 vCPU-hours."]}}